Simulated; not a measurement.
{"property": "adsorption energy", "adsorbate": "Zr(NMe2)4", "adsorbate_name": "tetrakis(dimethylamido)zirconium", "adsorbate_formula": "C8H24N4Zr", "surface": "Ru(0001), with a full layer of H in fcc hollows", "series": ["Adsorption of compounds of Zr on Ru(0001), with a full layer of H in fcc hollows, changing the ligands", "Adsorption of the compounds M(NMe2)4 on Ru(0001), with a full layer of H in fcc hollows, changing the central atom M", "Adsorption of Zr(NMe2)4 on Ru(0001), changing how the surface is ended"], "definition": "The energy of the slab with one adsorbate, less those of the relaxed clean slab and the free adsorbate, so that a negative one means binding. It has no zero-point, thermal or spin–orbit term.", "method": "Plane-wave PAW DFT, with a dipole correction and Gaussian smearing of 0.2 eV, extrapolated to none. r²SCAN+rVV10 relaxed the slabs at a cutoff of 570 eV with a shifted 2×2 mesh, and their energies are single points with a shifted 3×3 mesh. rev-vdW-DF2 and vdW-DF2 each relaxed the lowest structure and its references again, with no search of its own (so a looser form may be lower in it) and with the slab scaled to its own lattice, at 510 eV (570 for vdW-DF2). The free adsorbate is in a box, at Γ with 0.01 eV of smearing, relaxed from a conformer that the learned potential OrbMol chose. The DFT code's cutoffs are the middle of a smooth edge, and its single points have its search for lower electronic states. The slab's runs have no spin.", "slab": "The slab was cut from the bulk crystal, with 4 atomic layers. The lowest 2 are held at the bulk's places. Its cell has 64 Ru and 16 H, and one adsorbate on one side, which is 0.99 per nm².", "search": "The learned potential PET-MAD with D3 and another learned potential proposed poses from 240 starts and 48 further moves. DFT took a few steps in 13 trials, and went on to relax 5. The search was for the whole molecule, and didn't look for its reactions, whose products may lie much lower. Starts were put in contact, so a barrier may lie between the gas and a structure here.", "known_errors": "This sort of face wasn't checked against measurements. On others r²SCAN+rVV10 mostly bound small adsorbates too strongly, with mean errors of 23% for atoms, radicals and CO on bare metals, 31% for other molecules there and 41% on bare conducting compounds. Against the RPA on its own structures, on Cu, Ru, Mo and TiN, r²SCAN+rVV10 bound molecules more strongly by 0.42 eV on average (44%, in 38 cases), and atoms and radicals by 0.45 eV (12%, in 17). rev-vdW-DF2 did so by 21% and 13%. In 70 random cases, two searches that were at least as thorough as this one differed by over 0.05 eV in five (by up to 1.2 eV, or about 50%), and in a sixth only one of them found a minimum with the molecule whole. So a lower structure is missed in a few per cent or more. In 25 cases, 1.3 to 2 times the area moved the energy by 0.02 eV on average (1%), and 0.19 at most. On ten metallic faces two more held layers moved CO's and O's energies by 0.06 eV on average (2%), and by 0.13 at most.", "adsorption_energy_eV": {"r²SCAN+rVV10": -1.28, "rev-vdW-DF2": -1.05, "vdW-DF2": -0.87}, "agreement": "The 3 functionals agree on the sign. They span 0.41 eV, or 32% of r²SCAN+rVV10's value.", "lower_product_from_another_start": {"about": "So in r²SCAN+rVV10 the whole adsorbate is at best metastable. The barrier to this wasn't calculated and may be high, and other products may lie lower.", "binding": "It has become C8H25N4Zr (with H from the slab, bonded to the surface's Ru). Within the slab 3 Ru–H bonds opened.", "energy_from_the_same_zero_eV": {"r²SCAN+rVV10": -1.77, "rev-vdW-DF2": -1.47, "vdW-DF2": null}, "why_null": {"vdW-DF2": "It didn't keep this form in that functional. It is split into C6H18N3Zr (bonded to the surface's Ru) and C2H7N (with H from the slab, with no bond to the surface). Within the adsorbate 1 Zr–N bond opened. Within the slab 3 Ru–H bonds opened."}}, "log10_of_the_desorption_rate_per_s": {"about": "Only an estimate, which takes the binding energy for the barrier. Its prefactor of 1e16 per second is assumed, and could be off by two or three powers of ten. Each 0.1 eV of error in the energy is about another, and r²SCAN+rVV10 mostly binds too strongly, so the true rate is probably higher, and may lie outside the range. A reaction may come first.", "150 °C": {"r²SCAN+rVV10": 1, "range_over_the_functionals": [1, 6]}, "300 °C": {"r²SCAN+rVV10": 5, "range_over_the_functionals": [5, 8]}}, "in_r²SCAN+rVV10": {"geometry": {"about": "A bond here is a distance within 0.4 Å of the sum of two covalent radii, or 0.3 Å with H, and a partial one within about 0.7 Å.", "binding": "Its Zr is near enough to the surface's Ru for a long or partial bond.", "bonds_to_the_surface": {"adsorbate Zr (which had bonds to 4 N) to surface Ru (which had 3 H among its neighbours)": {"ang": [3.9], "bond_index_ICOBI": [null]}}, "height_of_its_lowest_N_over_the_outermost_Ru_ang": 3.39, "its_most_changed_bonds_free_and_adsorbed_ang": {"Zr–N": [[2.059, 2.097], [2.058, 2.087], [2.058, 2.073], [2.058, 2.06]]}, "largest_move_in_the_slab_but_for_H_ang": {"Ru": 0.04}, "shortest_distance_to_its_periodic_images_ang": 3.17}, "parts_of_the_energy_eV": {"straining_the_slab": 0.03, "straining_the_adsorbate": 0.53, "between_its_periodic_images_without_the_slab": -0.06, "joining_the_two_in_those_shapes": -1.78}, "rVV10's_term_within_the_whole_eV": -1.13, "bader_charges_e": {"net_on_the_adsorbate's_atoms": 0.26, "at_its_closest_bonds_before_and_after": {"adsorbate Zr (which had bonds to 4 N)": [2.36, 2.35], "surface Ru (which had 3 H among its neighbours)": [0.21, 0.2]}}, "dipole_of_the_free_adsorbate_debye": 0.03, "work_function_clean_and_covered_eV": [5.08, 4.08], "d_band_centre_of_the_clean_site_from_the_fermi_level_eV": {"Ru": -1.82}, "other_relaxed_structures": [{"binding": "Its Zr is near enough to the surface's H for a long or partial bond.", "closest_bonds": ["adsorbate Zr (which had bonds to 4 N) to surface H (which had bonds to 3 Ru), 2.68 Å"], "energy_from_the_same_zero_eV": -1.25}, {"binding": "Its Zr is bonded to 1 H and 2 Ru of the surface; 1 of its N is bonded to 1 Ru of the surface.", "closest_bonds": ["adsorbate Zr (which had bonds to 4 N) to surface Ru (which had 3 H among its neighbours), 3.21 Å", "adsorbate Zr (which had bonds to 4 N) to surface H (which had bonds to 3 Ru), 2.16 Å"], "energy_from_the_same_zero_eV": -0.96}], "structure": {"about": "In Å, from the slab's nearest atom, with z along the outward normal.", "cell_ang": [[10.788, 0.0, 0.0], [-5.394, 9.343, 0.0], [0.0, 0.0, 31.0]], "adsorbate": ["Zr -0.04 -3.20 2.62", "C -2.96 -3.59 2.78", "N -1.75 -4.35 2.53", "C -2.01 -5.77 2.60", "H -3.70 -3.75 1.98", "H -3.43 -3.88 3.73", "H -2.75 -2.52 2.83", "H -2.33 -6.07 3.61", "H -1.13 -6.35 2.32", "H -2.81 -6.05 1.91", "C 1.07 -0.41 2.63", "N -0.16 -1.12 2.39", "C -1.29 -0.24 2.57", "H 1.10 0.03 3.64", "H 1.94 -1.05 2.51", "H 1.20 0.42 1.91", "H -2.22 -0.71 2.24", "H -1.17 0.68 1.99", "H -1.40 0.05 3.63", "C -0.89 -3.86 5.65", "N 0.01 -3.25 4.69", "C 1.12 -2.61 5.37", "H -1.70 -4.37 5.14", "H -1.32 -3.11 6.33", "H -0.36 -4.60 6.28", "H 1.81 -2.16 4.65", "H 0.78 -1.81 6.04", "H 1.69 -3.32 5.98", "C 1.80 -5.48 2.71", "N 1.85 -4.07 2.39", "C 3.19 -3.56 2.54", "H 0.77 -5.87 2.65", "H 2.39 -6.08 2.00", "H 2.17 -5.68 3.72", "H 3.26 -2.52 2.24", "H 3.54 -3.66 3.58", "H 3.90 -4.12 1.91"], "nearest_atoms_of_the_slab": ["H 0.00 0.00 0.00", "H 2.72 -4.72 0.00", "H -2.71 -4.70 0.00", "H 4.05 -2.36 0.01", "H -2.70 -0.03 0.01", "H -1.34 -7.05 0.01", "H -4.05 -2.36 0.02", "H 1.34 -7.04 0.02", "H 2.71 -0.03 0.02", "H -4.06 -7.04 0.02", "H 5.41 -4.71 0.02", "H -1.34 2.32 0.02", "H 1.39 -2.34 0.04", "H -1.39 -2.37 0.04", "Ru -2.70 -6.26 -1.02", "Ru 4.05 -3.92 -1.02", "Ru 1.35 0.75 -1.01", "H -0.01 -4.74 0.04", "Ru -1.35 0.75 -1.02", "Ru -4.05 -3.92 -1.01", "Ru 2.70 -6.26 -1.01", "Ru 0.00 -1.59 -0.97", "Ru 1.35 -3.92 -0.97", "Ru -2.70 -1.59 -1.01", "Ru 2.70 -1.58 -1.01", "Ru 0.00 -6.26 -1.01", "Ru -1.35 -3.92 -0.98", "Ru -5.39 -6.26 -1.01"]}}, "as_the_other_functionals_relaxed_it": {"rev-vdW-DF2": {"lattice_longer_by_percent": 0.5, "binding": "No atom of it is within bonding distance of the surface, and it has no ordinary hydrogen bond.", "distance_from_its_Zr_to_Ru_ang": 3.99}, "vdW-DF2": {"lattice_longer_by_percent": 3.6, "binding": "No atom of it is within bonding distance of the surface, and it has no ordinary hydrogen bond.", "distance_from_its_H_to_Ru_ang": 3.12}}, "orbital_levels_from_the_vacuum_eV": {"about": "An empty level within 1.2 eV of the vacuum is left out.", "r²SCAN+rVV10": {"free_adsorbate": {"highest_filled": -4.71}}}, "runs_below": "They are those on the slab with its adsorbate, and any that ran out of memory. The references' had like inputs, and are left out with their warnings. The first steps were stopped after six on purpose, which the DFT code can call a failure.", "run_times": ["run in the DFT code that needed more memory, 2 runs: 66 to 578 s each on 8 vCPUs (AMD EPYC).", "relaxations with a learned potential, and not DFT (117 atoms): 23 s on one shared H100.", "search for poses with the learned potential PET-MAD-S 1.6.0 and D3 (117 atoms): 1,573 s on 16 vCPUs (AMD EPYC).", "r²SCAN+rVV10 first steps from several poses in the DFT code, 4 runs (117 atoms): 537 to 3,006 s each on 8 vCPUs (AMD EPYC, Intel Xeon).", "r²SCAN+rVV10 relaxation, 5 runs (117 atoms): 66 to 564 s each on 8 vCPUs (AMD EPYC, Intel Xeon).", "r²SCAN+rVV10 single point (117 atoms): 620 s on 16 vCPUs (Intel Xeon).", "r²SCAN+rVV10 single point, 3 runs (117 atoms): 581 to 755 s each on 8 vCPUs (Intel Xeon).", "rev-vdW-DF2 relaxation, 2 runs (117 atoms): 797 to 962 s each on 8 vCPUs (Intel Xeon).", "rev-vdW-DF2 single point, 2 runs (117 atoms): 78 to 122 s each on 16 vCPUs (Intel Xeon).", "vdW-DF2 relaxation, 2 runs (117 atoms): 768 to 1,077 s each on 8 vCPUs (AMD EPYC).", "vdW-DF2 single point, 2 runs (117 atoms): 169 to 263 s each on 16 vCPUs (Intel Xeon)."]}